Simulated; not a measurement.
{"formula": "AgTeO2F", "space_group": "P2_1/m", "property": "refractive index and optical absorption", "method": {"name": "r²SCAN+rVV10 by independent particles, moved to HSE06's gap, without excitons, local fields, phonons or spin–orbit coupling", "program": "dft", "known_error": "In our tests on 54 crystals with direct gaps over 1.2 eV, it missed the refractive index measured below the gap by 3% on average, while Abbe numbers were about a quarter too high, and absorption near the edge was often only half the measured."}, "notes": ["If p, d or f levels of Te form a band edge, spin–orbit coupling mixes them, which can brighten a weak or forbidden transition, though not one that parity forbids, and can shrink the spread between polarisations.", "The onsets share the error of HSE06's gap. In our tests on 80 compounds of Cu or Ag, HSE06 missed the measured gap by 0.35 eV on average, and was usually too narrow.", "Coordinates of k are in the reciprocal axes of the conventional cell.", "The remaining notes are on the crystal's structure and ground state.", "r²SCAN+rVV10 puts Cu's and Ag's filled d levels too high, so such a compound's gap is typically 0.8 to 1.5 eV too narrow, and can close."], "caution": "Some of these results are doubtful; see the notes after them.", "values": {"refractive_index_at_long_wavelengths": 2.04, "electronic_permittivity": 4.15, "refractive_index_at_589_nm": 2.1, "refractive_index_at_589_nm_by_polarisation": {"at 19° from a": 2.0, "at 18° from c": 2.13, "along b": 2.17}, "birefringence_at_long_wavelengths": 0.149, "birefringence_at_589_nm": 0.168, "abbe_number": 21, "onset_of_direct_absorption_at_1_per_μm_eV": 3.85, "onset_above_band_gap_eV": 0.78, "onset_of_direct_absorption_at_10_per_μm_eV": 4.28, "direct_absorption_at_589_nm_per_μm": 0, "efficiency_of_an_ideal_solar_cell_0.5_μm_thick_by_direct_absorption_percent": 0.8}, "structure": {"cell": {"a": 5.474, "b": 4.066, "c": 7.017, "beta": 89.06}, "sites": [["Ag", "2e", 0.2242, 0.25, 0.118], ["Te", "2e", 0.2032, 0.25, 0.6109], ["O", "2e", 0.897, 0.25, 0.4299], ["O", "2e", 1.0034, 0.25, 0.8223], ["F", "2e", 0.4886, 0.25, 0.8188]], "relaxed_in": "r²SCAN+rVV10", "starting_structure": "a calculated one from the Alexandria database"}, "ground_state": {"method": "r²SCAN+rVV10", "program": "dft", "energy_above_hull_meV_per_atom": 134, "magnetic_order": "none"}, "notes_on_the_results": {"notes": ["Every transition is moved up by 1.27 eV, which makes the least direct gap 3.07 eV, as in HSE06. That is also its band gap.", "The transition across r²SCAN+rVV10's least direct gap, at the zone-boundary point k = (0, 0, 0.5), is forbidden or nearly so: its Kane energy 2|p|²/m is under 0.01 eV. The first transition at that point whose mean Kane energy is 1 eV or more lies 2.66 eV higher.", "Direct absorption that is under 1 per μm, but can still matter in a thick piece, begins at the least direct gap of 3.07 eV.", "Some polarisation reaches 1 per μm at 3.57 eV, and at 4.03 eV all of them do, a spread of 0.46 eV. The first polarisation lies at 23° from a and the last at 41° from a, 64° apart.", "Up to 10 eV, the mean ε₂, smoothed by 0.1 eV, has peaks of 5.4 at 6.2 eV and 4.5 at 8.2 eV.", "Sunlight (AM1.5G) offers 1.5 mA/cm² above the band gap of 3.07 eV, of which a film 500 nm thick on a mirror, with no reflection at its front, absorbs 0.3. With only the radiative loss of a perfect absorber with that gap, a film's efficiency would be 0.8%.", "Spin–orbit coupling, which is left out, narrows the least direct gap by 0.06 eV, and may move the onsets by as much.", "The remaining notes are on the crystal's structure and ground state.", "The crystal's strongest bonds, judged by their lengths, formed layers before its relaxation, and now form a three-dimensional network."]}, "run_times": {"this_property": ["HSE06 single point with band energies (10 atoms, 80 k-points, bands at 3 k-points): 17 s on 16 vCPUs (AMD EPYC).", "r²SCAN+rVV10 single point with independent-particle optics (10 atoms, 100 k-points, 50-point k-mesh for the optics, 87 bands, k·p interpolation between the k-points): 34 s on 4 vCPUs (AMD EPYC).", "r²SCAN+rVV10 single point with independent-particle optics (10 atoms, 100 k-points, 1 k-point for the optics, 16 empty bands): 18 s on 4 vCPUs (AMD EPYC).", "Together these used 8.0 vCPU-minutes."]}}